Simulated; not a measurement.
{"title": "Co-reactant's ligand exchange, on hydroxylated wurtzite ZnO(0001), with 5.6 bridging OH per nm²: first ZnCl₂ binds at O–H and loses Cl as HCl; and in this step H₂O replaces the grafted group's Cl with OH, releasing HCl", "sort": "co-reactant's ligand exchange", "process": "Steps of this sort occur in a co-reactant's half-cycle of atomic layer deposition. These molecules and this surface are one of many combinations that were calculated for comparison, and need not be a working process.", "equation": "O–ZnCl* + H₂O → O–Zn(OH)* + HCl", "notation": "A star marks what is bound to the surface. The atoms before a grafted atom count the surface's hydrogens that its ligands have taken, and it may be bonded to more.", "surface": "hydroxylated wurtzite ZnO(0001), with 5.6 bridging OH per nm², carrying the product of O–H* + ZnCl₂ → O–ZnCl* + HCl. As first prepared, its Zn atom was bonded to one O and one OH of the face's own", "molecules": ["ZnCl₂, zinc dichloride", "H₂O, water", "HCl, hydrogen chloride"], "series": [{"series": "on several surfaces: first ZnCl₂ binds at X–H and loses Cl as HCl; and in this step H₂O replaces the grafted group's Cl with OH, releasing HCl", "what_changes": "the surface", "here": "hydroxylated wurtzite ZnO(0001), with 5.6 bridging OH per nm²"}, {"series": "on hydroxylated wurtzite ZnO(0001), with 5.6 bridging OH per nm²: first ZnL₂ binds at O–H and loses L as HL; and in this step H₂O replaces the grafted group's L with OH, releasing HL", "what_changes": "the ligand L", "here": "Cl"}], "method": {"slab": "The slab was cut from the bulk crystal, with 4 bilayers, of which the lowest 2 are held. It has one OH for every two top Zn, at places that were sought with the learned potential PET-MAD and ranked in r²SCAN+rVV10. Its back has H on half of the O, which fills its bands. The cell has r²SCAN+rVV10's own lattice constants. The slab is undoped, so the field of the crystal's spontaneous polarisation isn't screened by carriers. For this record DFT relaxed all but the 54 held atoms of the slab's 115 (Zn₄₉H₁₁O₅₄Cl), in a periodic cell of 11.17 by 11.17 Å at 120° (1.08 nm²) that is 27.5 Å high. Any DFT that went into making the slab beforehand, as for its lattice constants, was done in our DFT code, another plane-wave PAW code.", "dft": "Plane-wave PAW DFT in VASP 6.6.1, with a cutoff of 500 eV, the Γ point alone, Gaussian smearing of 0.01 eV and a dipole correction. Each gas is one molecule in a box, at the same cutoff. The PAW datasets are VASP's Cl_h, H_GW, O_GW_new and Zn_GW, whose projectors are applied in real space on slabs. Structures were converged on r²SCAN+rVV10's own forces, to 0.03 eV/Å unless a doubt says otherwise, by our optimiser, in which a learned potential only chooses the next point. Each energy is then a single point from a fresh start, with its total moment held at a whole number. Where a closed shell on a slab had orbitals that polarise easily, or a narrow gap, a start with opposed moments was tried too, and a triplet if that won, if the gap was narrow or, in r²SCAN+rVV10, if one atom had filled and empty levels close together. A molecule with a small gap was tried at other total moments. Other methods began from r²SCAN+rVV10's moments, and on a slab kept an open shell's total. The lowest state is given, and that search can miss a lower one. The values in HSE06-D3(BJ), rev-vdW-DF2 and RPBE are such single points on r²SCAN+rVV10's structures, and not those methods' own minima or saddles. RPBE has no dispersion term, so can put a state that dispersion binds, as it does a large adsorbed molecule, far too high. Short launches in RPBE start each run, seed its spins, and print the charges of r²SCAN+rVV10's orbitals, which they then hold still. Their energies and forces, of which VASP can warn, aren't used.", "search": "Paths were searched with the potential PET-MAD (PET-MAD-S 1.6, learned from r²SCAN without spin), with D3(BJ) added. From 4 choices of reacting atoms it relaxed 197 poses with the bonds half made, tried to climb from 37 of them to saddles, and drove the bonds from 20 other starts, and found 19 paths, repeats included. The choices were of these sorts: at the grafted Zn, with the molecule's hydrogen going straight to the Cl; at the grafted Zn, with the molecule's proton passed on by an OH bonded to three Zn; at the grafted Zn, with the molecule's proton passed on by an OH bonded to two Zn. A second learned potential made 137 further searches for saddles and relaxed 200 poses of the adsorbed gas. 4 of the lowest paths were then tried in DFT. The record gives one that runs downhill from the gas if there is one, and otherwise the lowest, preferring those without side reactions. Each saddle has a negative curvature in DFT, and was followed down on both sides. A lower path, or another reaction altogether, may exist. Any barrier between the gas and the path's start wasn't searched for in DFT.", "zero_point_terms": "They are harmonic, from the vibrations of 17 atoms at and around the reacting bonds, with all the others held. Each is for r²SCAN+rVV10's own states, and needn't suit a method whose value is between others. DFT's are from central differences of 0.03 Å, which soften the turning of an X–H, so that a free H₂'s or HF's reads up to about 200i cm⁻¹. "}, "known_errors": ["This sort of step missed our check against measurements. Against 4 measured apparent activation energies, of silanes with silica's OH and of water with Al–CH₃, with zero-point terms added, r²SCAN+rVV10 was off by 0.27 eV on average (31% of their mean size), and too low in 2. On the same structures the error was 0.26 eV (30%) in HSE06-D3(BJ), 0.28 eV (33%) in rev-vdW-DF2, 0.48 eV (56%) in RPBE. Of 5 differences over 0.3 eV between those cases, r²SCAN+rVV10 had the right sign in 3, and was off by 0.45 eV (55%) on average. One reference was measured in supercritical CO₂, and one is our slope through two measured rates. No barrier of a metal precursor, or on a nitride, was checked. As a rough test of energies, one molecule's ligand exchanges in r²SCAN+rVV10 released this share of a whole cycle's measured heat, which includes the film's condensation: 72% for Al₂O₃. These checks, and any counts of repeated searches, are from calculations in our DFT code, another code. On our DFT code's structures for 81 cases, VASP's barriers and energies differed from that code's by a mean 0.016 eV in r²SCAN+rVV10 (1.4% of their mean size), by 0.009 eV or less in HSE06-D3(BJ) and RPBE (under 1%), and by 0.031 eV in rev-vdW-DF2 (3%). In the 38 quickest of 64 cases that were repeated whole, r²SCAN+rVV10's values differed by a median 0.013 eV (1%). But three of those searches ended with another path or site, and had values up to fourfold, or 1.5 eV, apart.", "In 97 random steps of this kind, searched with one potential, a second search with twice the tries found a path more than 0.1 eV lower, or one with no barrier, in 16, where barriers averaged 0.9 eV. Three slower ones hadn't ended, and neither search can find a mechanism that wasn't among its routes.", "In our DFT code, a finer k-mesh moved barriers and reaction energies by under 0.01 eV on average (under 1%), and by 0.17 eV at most.", "Energies are electronic ones, extrapolated to no smearing, with no zero-point, thermal or entropy terms and no spin–orbit coupling. They hold for this slab and coverage, and the slab's size wasn't varied for this case."], "doubts": ["Some of these results are doubtful; see the notes after them."], "reacting_bonds": {"site_and_mechanism": "at the grafted Zn, with the molecule's proton passed on by an OH bonded to three Zn", "bonds_to_form": ["Zn114–O116", "H117–O104", "H109–Cl115"], "bonds_to_break": ["O116–H117", "O104–H109"], "bonds_free_to_break_or_stay": ["Zn94–Cl115", "Zn114–Cl115"]}, "outcome": "Two saddles were found on the path. After that the atoms had to be dragged into the product's bonding, and fell out of it when they were let go, so the path's end is no minimum. The path's end lies 1.58 eV above saddle 1, so the whole step needs more than its barrier. The path's largest rise is from the adsorbed complex to the products apart.", "values": [{"quantity": "barrier, for a part of the step", "definition": "The energy of saddle 1 less that of the adsorbed complex. It's the path's largest rise from a minimum to a later saddle. The path itself starts 0.85 eV above the latter, and no barrier between those two was calculated.", "eV": {"r²SCAN+rVV10": 0.98, "HSE06-D3(BJ)": 1.12, "rev-vdW-DF2": 1.05, "RPBE": 1.09}, "agreement": "The slab's 3 methods with dispersion span 0.14 eV, or 14% of r²SCAN+rVV10's value.", "zero_point_term_to_add_eV": {"r²SCAN+rVV10": -0.01}}, {"quantity": "saddle's energy from the gas, for a part of the step", "definition": "The energy of saddle 1 less that of the reactants apart. It's negative where the saddle lies below the gas's level.", "eV": {"r²SCAN+rVV10": -0.57, "HSE06-D3(BJ)": -0.34, "rev-vdW-DF2": -0.31, "RPBE": 0.28}, "agreement": "The slab's 3 methods with dispersion agree on the sign, and span 0.26 eV, or 46% of r²SCAN+rVV10's value. RPBE, without dispersion, has the opposite sign to r²SCAN+rVV10.", "zero_point_term_to_add_eV": {"r²SCAN+rVV10": 0.08}}, {"quantity": "largest rise", "definition": "Each method's own largest rise from one state to a later one, between the reactants and the products, among the states that it calculated. In r²SCAN+rVV10 it's from the adsorbed complex to the products apart.", "eV": {"r²SCAN+rVV10": 2.5, "HSE06-D3(BJ)": 2.61, "rev-vdW-DF2": 2.28, "RPBE": 1.82}, "agreement": "The slab's 3 methods with dispersion span 0.33 eV, or 13% of r²SCAN+rVV10's value.", "zero_point_term_to_add_eV": {"r²SCAN+rVV10": -0.13}}, {"quantity": "adsorption energy", "definition": "The energy of the adsorbed complex less that of the reactants apart. It's negative where the gas binds. The value includes a change of the surface's own, in which Zn96–O104 parted. Only places near the reacting sites were searched.", "eV": {"r²SCAN+rVV10": -1.55, "HSE06-D3(BJ)": -1.46, "rev-vdW-DF2": -1.35, "RPBE": -0.81}, "agreement": "The slab's 3 methods with dispersion agree on the sign, and span 0.20 eV, or 13% of r²SCAN+rVV10's value. RPBE, without dispersion, has the same sign as r²SCAN+rVV10.", "zero_point_term_to_add_eV": {"r²SCAN+rVV10": 0.09}}, {"quantity": "reaction energy", "definition": "The energy of the products apart less that of the reactants apart. It's negative where the step releases energy. The surface after was relaxed from this path's end, and may not be in its lowest form.", "eV": {"r²SCAN+rVV10": 0.94, "HSE06-D3(BJ)": 1.14, "rev-vdW-DF2": 0.93, "RPBE": 1.0}, "agreement": "The slab's 3 methods with dispersion agree on the sign, and span 0.21 eV, or 22% of r²SCAN+rVV10's value. RPBE, without dispersion, has the same sign as r²SCAN+rVV10.", "zero_point_term_to_add_eV": {"r²SCAN+rVV10": -0.04}}, {"quantity": "reaction energy to the lowest product found", "definition": "The same equation's energy, to the lowest product of a separate search over sites and conformers, which a learned potential proposed and DFT relaxed. No path to that product was calculated. This case's series take this value. Its route or site, before it relaxed: at the grafted Zn, with the molecule's proton passed on by an OH bonded to three Zn. In it Zn94 is bonded to O80, O82, O106 and O90; O107 is bonded to H117, Zn100, Zn93 and Zn95; Zn114 is bonded to O106, O116 and O105; O116 is bonded to H118, Zn114 and Zn99; H117 is bonded to O107. The surface has also rebuilt (Zn91–O105 formed, and Zn91–O108 and Zn99–O105 parted), which the value includes.", "eV": {"r²SCAN+rVV10": 0.86, "HSE06-D3(BJ)": 1.03, "rev-vdW-DF2": 0.84, "RPBE": 0.88}, "agreement": "The slab's 3 methods with dispersion agree on the sign, and span 0.19 eV, or 22% of r²SCAN+rVV10's value. RPBE, without dispersion, has the same sign as r²SCAN+rVV10."}], "notes": ["The search met a form of the surface 0.04 eV below the one that it began from, and energies count from the lower. A state that doesn't share that form may be too high by about as much.", "Where two minima follow each other on the path, the saddle between them wasn't located. They can differ in conformation or in bonding.", "No rate is given, since the barrier or the vibrations that were calculated don't support one.", "HSE06-D3(BJ)'s exact exchange is on VASP's coarser grid (PRECFOCK = Fast). "], "states": {"about": "All of these are r²SCAN+rVV10's, unless a key names another method. An atom's number is its place in the cell, and a bonded neighbour is any atom within about 1.3 times the sum of the covalent radii, which at a saddle can be a mere contact. Energies count from the surface before the step, with any arriving gas far away. An imaginary wavenumber is from DFT's curvature along a direction that the optimiser's model gave, so its size is roughly a lower limit. Stiff vibrations are the harmonic ones above 1300 cm⁻¹, of the atoms around the reacting bonds alone. A slab's gap and edges are those of the whole thin slab at its k-points, surface states and underside included, so they aren't the material's own. Where a molecule has no bound empty level, its LUMO is a state of its box. The dipole is the whole cell's, and is positive where its positive end is on top. Bader's charges are from VASP's smooth valence density, in basins that critic2 found, and in tests lay up to 0.23 e from those of our DFT code (about 6% of Si's, and 10% of H's). ", "in_order": [{"state": "the surface before the step", "is": "a minimum", "lengths_Å": {"H109–Cl115": 4.53, "O104–H109": 0.96, "Zn94–Cl115": 2.35, "Zn114–Cl115": 2.38}, "stiff_vibrations_per_cm": [3583, 3805], "bonded_neighbours_Å": {"Zn94": "O90 1.95, O80 1.99, O82 2.00, Cl115 2.35", "O104": "H109 0.96, Zn98 2.08, Zn96 2.12, Zn93 2.20", "H109": "O104 0.96", "Zn114": "O106 1.80, O105 1.90, Cl115 2.38", "Cl115": "Zn94 2.35, Zn114 2.38"}, "bader_charges_e": {"Zn94": 1.24, "O104": -1.3, "H109": 0.63, "Zn114": 1.17, "Cl115": -0.66}, "gap_eV": {"r²SCAN+rVV10": 1.13, "HSE06-D3(BJ)": 2.31}, "band_edges_from_the_vacuum_eV": {"r²SCAN+rVV10": {"highest_filled": -5.41, "lowest_empty": -4.28}, "HSE06-D3(BJ)": {"highest_filled": -6.14, "lowest_empty": -3.83}}, "dipole_e_Å": -0.64}, {"state": "the arriving gas", "is": "a molecule of H₂O", "lengths_Å": {"O116–H117": 0.96}, "stiff_vibrations_per_cm": [1629, 3778, 3882], "bonded_neighbours_Å": {"O116": "H117 0.96, H118 0.96", "H117": "O116 0.96"}, "bader_charges_e": {"O116": -1.25, "H117": 0.62}, "homo_lumo_gap_eV": {"r²SCAN+rVV10": 7.19, "HSE06-D3(BJ)": 7.95}}, {"state": "the adsorbed complex", "is": "a minimum off the path, the lowest that was found with the gas whole, which may lie at another site", "energy_eV": -1.55, "lengths_Å": {"O116–H117": 0.99, "O116–Zn96": 2.02, "H118–O106": 1.47}, "stiff_vibrations_per_cm": [1648, 2091, 3261, 3587, 3787], "bonded_neighbours_Å": {"Zn96": "O84 1.97, O79 1.98, O89 1.98, O116 2.02", "O106": "Zn114 1.81, Zn102 1.92", "O116": "H117 0.99, H118 1.06, Zn96 2.02", "H117": "O116 0.99", "H118": "O116 1.06"}, "bader_charges_e": {"Zn96": 1.28, "O106": -1.23, "O116": -1.34, "H117": 0.67, "H118": 0.68, "sum over the atoms from the gas": 0.01}, "gap_eV": {"r²SCAN+rVV10": 1.55, "HSE06-D3(BJ)": 2.79}, "dipole_e_Å": -0.59, "other_bonds_since_the_reactants": "Zn96–O116 formed, and Zn96–O104 parted"}, {"state": "the path's start", "is": "a minimum", "energy_eV": -0.7, "lengths_Å": {"Zn114–O116": 3.12, "H117–O104": 1.51, "H109–Cl115": 4.85, "O116–H117": 1.03, "O104–H109": 0.96, "Zn94–Cl115": 2.47, "Zn114–Cl115": 2.37}, "other_bonds_since_the_reactants": "Zn92–O106, Zn93–O116 and Zn95–O103 formed, and Zn93–O104 and Zn98–O104 parted"}, {"state": "saddle 1", "is": "a saddle", "energy_eV": -0.57, "lengths_Å": {"Zn114–O116": 2.43, "H117–O104": 1.63, "H109–Cl115": 4.39, "O116–H117": 1.0, "O104–H109": 0.96, "Zn94–Cl115": 2.41, "Zn114–Cl115": 2.48}, "angles_deg": {"H117–O116–Zn114": 147, "Cl115–Zn114–O116": 169, "O116–H117–O104": 157, "H109–O104–H117": 115, "O104–H109–Cl115": 119, "Zn94–Cl115–H109": 97, "Zn114–Cl115–H109": 131}, "stiff_vibrations_per_cm": [1589, 2975, 3588, 3785, 3789], "bonded_neighbours_Å": {"Zn94": "O80 1.96, O90 1.97, O82 2.00, Cl115 2.41", "O104": "H109 0.96, Zn96 1.99", "H109": "O104 0.96", "Zn114": "O106 1.83, O105 1.90, Cl115 2.48", "Cl115": "Zn94 2.41, Zn114 2.48", "O116": "H118 0.96, H117 1.00", "H117": "O116 1.00"}, "bader_charges_e": {"Zn94": 1.23, "O104": -1.3, "H109": 0.6, "Zn114": 1.22, "Cl115": -0.69, "O116": -1.34, "H117": 0.68}, "gap_eV": {"r²SCAN+rVV10": 1.49, "HSE06-D3(BJ)": 2.71}, "dipole_e_Å": -0.39, "other_bonds_since_the_reactants": "Zn92–O106 and Zn95–O103 formed, and Zn98–O104 parted"}, {"state": "intermediate 1", "is": "a minimum", "energy_eV": -0.69, "lengths_Å": {"Zn114–O116": 2.16, "H117–O104": 1.76, "H109–Cl115": 4.64, "O116–H117": 1.0, "O104–H109": 0.96, "Zn94–Cl115": 2.39, "Zn114–Cl115": 2.45}, "other_bonds_since_the_reactants": "Zn92–O106 and Zn95–O103 formed, and Zn98–O104 parted"}, {"state": "saddle 2", "is": "a saddle", "energy_eV": -0.62, "lengths_Å": {"Zn114–O116": 2.14, "H117–O104": 1.66, "H109–Cl115": 4.0, "O116–H117": 1.01, "O104–H109": 0.96, "Zn94–Cl115": 2.35, "Zn114–Cl115": 3.04}, "angles_deg": {"H117–O116–Zn114": 124, "Cl115–Zn114–O116": 159, "O116–H117–O104": 169, "H109–O104–H117": 108, "O104–H109–Cl115": 131, "Zn94–Cl115–H109": 109, "Zn114–Cl115–H109": 139}, "stiff_vibrations_per_cm": [1644, 2958, 3541, 3740, 3768], "bonded_neighbours_Å": {"Zn94": "O90 1.98, O80 1.98, O82 2.05, Cl115 2.35, Zn114 2.83", "O104": "H109 0.96, Zn96 2.05, Zn93 2.16", "H109": "O104 0.96", "Zn114": "O106 1.81, O105 1.89, O116 2.14, Zn94 2.83", "Cl115": "Zn94 2.35", "O116": "H118 0.97, H117 1.01, Zn114 2.14", "H117": "O116 1.01"}, "bader_charges_e": {"Zn94": 1.24, "O104": -1.28, "H109": 0.6, "Zn114": 1.23, "Cl115": -0.7, "O116": -1.33, "H117": 0.69}, "gap_eV": {"r²SCAN+rVV10": 1.55, "HSE06-D3(BJ)": 2.8}, "dipole_e_Å": -0.43, "other_bonds_since_the_reactants": "Zn92–O106 and Zn95–O103 formed, and Zn98–O104 parted"}, {"state": "intermediate 2", "is": "a minimum", "energy_eV": -0.91, "lengths_Å": {"Zn114–O116": 2.0, "H117–O104": 1.45, "H109–Cl115": 2.28, "O116–H117": 1.06, "O104–H109": 0.97, "Zn94–Cl115": 3.34, "Zn114–Cl115": 4.76}, "other_bonds_since_the_reactants": "Zn94–O106, Zn95–O103 and Zn98–Cl115 formed, and Zn98–O104 parted"}, {"state": "the path's end", "is": "no minimum, but the point to which the atoms were dragged", "energy_eV": 1.01, "lengths_Å": {"Zn114–O116": 1.95, "H117–O104": 0.97, "H109–Cl115": 1.28, "O116–H117": 2.16, "O104–H109": 2.52, "Zn94–Cl115": 5.84, "Zn114–Cl115": 6.4}, "other_bonds_since_the_reactants": "Zn93–O116, Zn94–O106 and Zn95–O103 formed, and Zn93–O104 and Zn98–O104 parted"}, {"state": "the surface after the step", "is": "a minimum", "lengths_Å": {"Zn114–O116": 1.95, "H117–O104": 0.97, "O116–H117": 2.16}, "stiff_vibrations_per_cm": [3543, 3674, 3693], "bonded_neighbours_Å": {"Zn94": "O90 1.99, O80 2.03, O106 2.04, O82 2.08", "O104": "H117 0.97, Zn96 2.02, Zn98 2.05", "Zn114": "O106 1.85, O105 1.92, O116 1.95", "O116": "H118 0.97, Zn114 1.95, Zn93 2.04", "H117": "O104 0.97"}, "bader_charges_e": {"Zn94": 1.26, "O104": -1.32, "Zn114": 1.2, "O116": -1.27, "H117": 0.65}, "gap_eV": {"r²SCAN+rVV10": 1.54, "HSE06-D3(BJ)": 2.81}, "band_edges_from_the_vacuum_eV": {"r²SCAN+rVV10": {"highest_filled": -5.4, "lowest_empty": -3.86}, "HSE06-D3(BJ)": {"highest_filled": -6.17, "lowest_empty": -3.36}}, "dipole_e_Å": -0.37, "other_bonds_since_the_reactants": "Zn93–O116, Zn94–O106 and Zn95–O103 formed, and Zn93–O104 and Zn93–O107 parted"}, {"state": "the leaving gas", "is": "a molecule of HCl", "lengths_Å": {"H109–Cl115": 1.28}, "stiff_vibrations_per_cm": [2975], "bonded_neighbours_Å": {"H109": "Cl115 1.28", "Cl115": "H109 1.28"}, "bader_charges_e": {"H109": 0.3, "Cl115": -0.3}, "homo_lumo_gap_eV": {"r²SCAN+rVV10": 7.8, "HSE06-D3(BJ)": 8.31}}]}, "structures": {"about": "Positions in Å of the reacting groups and the atoms that hold them, with the vacuum along +z. The slab is periodic in its plane, so two bonded atoms may be printed a cell apart. The minima and saddles are r²SCAN+rVV10's.", "the path's start": "O80 1.77 6.50 14.91; O82 1.83 3.08 14.88; O90 -0.95 4.78 14.78; Zn93 -4.78 4.68 15.58; Zn94 0.94 4.79 15.33; Zn96 -4.77 7.94 15.48; Zn98 3.67 6.53 15.16; O104 -5.40 7.09 17.14; O105 -1.60 3.37 17.38; O106 -0.67 6.73 16.93; H109 -5.88 7.56 17.82; Zn114 -0.66 5.00 17.50; Cl115 1.63 4.39 17.68; O116 -3.77 5.23 17.34; H117 -4.42 6.01 17.52; H118 -3.84 4.56 18.03", "saddle 1": "O80 1.74 6.51 14.88; O82 1.82 3.07 14.90; O90 -0.93 4.76 14.77; Zn93 -4.84 4.78 15.60; Zn94 0.94 4.80 15.40; Zn96 -4.74 7.89 15.47; Zn98 3.63 6.53 15.07; O104 -5.24 6.70 16.99; O105 -1.53 3.28 17.36; O106 -0.60 6.72 16.88; H109 -5.95 6.91 17.60; Zn114 -0.78 5.02 17.52; Cl115 1.62 4.42 17.68; O116 -3.20 5.26 17.63; H117 -3.99 5.88 17.62; H118 -3.45 4.41 18.00", "saddle 2": "O80 1.71 6.53 14.84; O82 1.78 3.08 14.90; O90 -0.92 4.74 14.74; Zn93 -4.86 4.79 15.61; Zn94 0.90 4.84 15.49; Zn96 -4.69 7.81 15.45; Zn98 3.58 6.51 15.07; O104 -4.97 6.46 16.98; O105 -1.55 3.29 17.33; O106 -0.52 6.66 16.82; H109 -5.73 6.51 17.57; Zn114 -1.00 5.08 17.57; Cl115 1.98 4.51 17.55; O116 -2.97 5.37 18.35; H117 -3.69 5.89 17.87; H118 -3.26 4.45 18.34", "the surface after the step": "O80 1.81 6.48 15.05; O82 1.73 3.22 15.13; O90 -1.08 4.63 14.59; Zn93 -4.72 4.80 15.54; Zn94 0.62 4.92 15.59; Zn96 -4.87 7.93 15.44; Zn98 3.77 6.52 15.48; O104 -6.00 7.07 16.87; O105 -2.08 2.82 17.22; O106 -0.64 5.83 16.92; Zn114 -2.02 4.72 17.48; O116 -3.95 4.96 17.42; H117 -5.54 6.41 17.42; H118 -4.34 4.14 17.78"}, "notes_on_the_results": {"doubts": ["As the surface before the step was relaxed, Zn96–O104 formed, so it may differ from its description.", "The path's start lies 0.85 eV above the adsorbed complex. No path up to it was converged, so a higher saddle may lie there. Or a much easier way may start from that complex.", "By the path's start, Zn95–O103 formed too. The equation doesn't show that, and the energies include it.", "Another proposed path, which might be lower, came to nothing in DFT. It reacted in another way first.", "In the adsorbed complex, from which the barrier counts, the gas is bonded to Zn96 and not to the reacting site. It binds there by 1.55 eV in r²SCAN+rVV10, so much of that value may be its release, and not the reaction's own barrier."]}, "run_times": ["search for the lowest product with the learned potential PET-MAD and D3(BJ), 2 runs (117 to 118 atoms): 247 to 471 s each on 16 vCPUs (AMD EPYC, Intel Xeon).", "first guesses at the step's saddles with the learned potential PET-MAD and D3(BJ), 2 runs (117 to 118 atoms): 328 to 496 s each on 16 vCPUs (AMD EPYC).", "relaxations with a learned potential, and not DFT, 3 runs (115 to 118 atoms): 15 to 47 s each on one shared H100.", "checks of the proposed structures with the learned potential PET-MAD and D3(BJ), 3 runs (117 to 118 atoms): 28 to 209 s each on 8 vCPUs (AMD EPYC, Intel Xeon).", "r²SCAN+rVV10 relaxation in VASP, with the learned potential PET-MAD choosing the steps, 17 runs (114 to 118 atoms): 498 to 2,497 s each on 32 vCPUs (AMD EPYC, Intel Xeon).", "r²SCAN+rVV10 single point in VASP, after a rough start in RPBE, 23 runs (114 to 118 atoms): 449 to 1,233 s each on 32 vCPUs (AMD EPYC, Intel Xeon).", "r²SCAN+rVV10 relaxation of a molecule in VASP, with the learned potential PET-MAD choosing the steps, 3 runs (2 to 3 atoms): 63 to 257 s each on 8 vCPUs (AMD EPYC, Intel Xeon).", "r²SCAN+rVV10 single point of a molecule in VASP, after a rough start in RPBE, 3 runs (2 to 3 atoms): 86 to 195 s each on 8 vCPUs (AMD EPYC, Intel Xeon).", "relaxations with the learned potential PET-MAD and D3(BJ), 2 runs (115 to 116 atoms): 33 to 115 s each on 16 vCPUs (AMD EPYC, Intel Xeon).", "search for the step's paths with the learned potential PET-MAD and D3(BJ) (118 atoms): 6,259 s on 16 vCPUs (AMD EPYC).", "searches for saddles and their ends with a learned potential, and not DFT, 3 runs (118 atoms): 29 to 459 s each on one shared H100.", "turning groups about their bonds, with no energies: 2 s on 4 vCPUs (AMD EPYC).", "r²SCAN+rVV10 search for saddles and their ends in VASP, with the learned potential PET-MAD choosing the steps (118 atoms): 36,187 s on 32 vCPUs (AMD EPYC).", "rev-vdW-DF2 single point in VASP, after a rough start in RPBE, 6 runs (115 to 118 atoms): 374 to 3,323 s each on 16 vCPUs (AMD EPYC).", "RPBE single point in VASP, after a rough start in RPBE, 6 runs (115 to 118 atoms): 402 to 738 s each on 16 vCPUs (AMD EPYC).", "HSE06-D3(BJ) single point in VASP, after a rough start in RPBE, 6 runs (115 to 118 atoms): 918 to 1,661 s each on 32 vCPUs (AMD EPYC).", "rev-vdW-DF2 single point of a molecule in VASP, after a rough start in RPBE, 2 runs (2 to 3 atoms): 31 to 36 s each on 8 vCPUs (AMD EPYC).", "RPBE single point of a molecule in VASP, after a rough start in RPBE, 2 runs (2 to 3 atoms): 17 to 19 s each on 8 vCPUs (AMD EPYC).", "HSE06-D3(BJ) single point of a molecule in VASP, after a rough start in RPBE, 2 runs (2 to 3 atoms): 25 to 30 s each on 8 vCPUs (AMD EPYC).", "r²SCAN+rVV10 force constants by finite differences in VASP, 5 runs (115 to 118 atoms): 10,235 to 30,583 s each on 32 vCPUs (AMD EPYC, Intel Xeon).", "r²SCAN+rVV10 force constants by finite differences in VASP, 2 runs (2 to 3 atoms): 363 to 420 s each on 8 vCPUs (AMD EPYC, Intel Xeon)."]}